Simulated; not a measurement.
{"property": "XPS core-level shifts at a defect", "host": "zinc-blende GaAs", "formula": "GaAs", "space_group": "F-43m", "defect": "an interstitial N", "symbol": "N_i(+1)", "charge": 1, "series": ["Core-level shifts of N in zinc-blende GaAs", "Core-level shifts of the host's atoms around an interstitial guest in zinc-blende GaAs"], "method": "Every value is calculated by DFT, and not measured, in the plane-wave PAW program VASP 6.6.1. The cell has 216 sites, on a lattice from r²SCAN in our DFT code, with one mean-value k-point, a cutoff of 410 eV, a finer grid for the density than usual and the PAW files As_GW, Ga_GW and N. The Ga that gets a hole has Ga_d_GW instead, whose d shell is in the valence, both with the hole and without, but not in the relaxation or the table of atoms. The start is the lowest state of this charge in an earlier search of many sites, shapes and spins, in r²SCAN and HSE06. Its relaxation is in the meta-GGA r²SCAN, as a closed shell. That state's bonds, charges and core levels are used to choose at most three atoms, within 5.5 Å of the defect. On that structure, r²SCAN, the screened hybrid HSE06 and the GGA PBEsol give each one's binding energy as the difference of two total energies (ΔSCF), without and with a whole core hole. Its electron leaves the cell, the valence electrons relax, and the atoms and the other core electrons are held. The hole has no spin, and there is no spin–orbit coupling. Such an energy holds a constant of the PAW file, so only its shift is given, from a reference in the same supercell. Our own code aligns each cell with the perfect one by its far atoms' core levels, and takes out the potential of a charged defect's images, as Kumagai and Oba's point charges (Phys. Rev. B 89, 195205) in the crystal's calculated static permittivity. Bader charges are from critic2, with the smooth valence density summed in the whole density's basins, so they can differ from all-electron ones. The warm-ups start from neutral atoms' density, which in a charged cell draws a harmless warning from VASP's mixer (BRMIX).", "definitions": "A positive shift is to a higher binding energy. It's that between two peaks of one sample, with one Fermi level, in the limit of few defects. A defect that moves the Fermi level also moves all the peaks together, which isn't counted. A charged defect's own potential is counted, with no screening by free carriers or by a nearby defect of the other sign. The initial-state part is from the Kohn–Sham core level in the ground state, and the screening part is the rest, which is negative where the electrons screen the hole better than at the reference. The final state is the one that an SCF with a closed shell reached, and there are no satellites, widths or intensities. Few atoms lie beside a dilute defect, so a shift doesn't show that its peak could be seen. A small v is a vacancy.", "lab_check": "This method missed its lab check, whose mark was a mean miss of 25%. On 36 shifts of a host's atom with one or two known bonds changed, r²SCAN's mean miss was 0.63 eV, or 56% of the measured shifts' mean size (59% in HSE06 and 52% in PBEsol). Of the 34 that were measured at 0.3 eV or more, it gave 33 the right sign and 1 almost no shift, but it gave the smaller shift of Si–H in silicon the wrong sign. All are lines of O, C, Si, Ge or As, so no metal's line was checked, and none was measured at a lone defect in a bulk crystal. They are of the same bond at a surface, at an interface or in a film, where its strain, screening and charge differ. Our shift was too large in 13 of the 14 where our defect was charged (mostly O–H), and too small in 15 of the 22 where it was neutral. On 6 shifts between two forms of a guest, mostly in heavily doped or implanted samples, r²SCAN's mean miss was 2.55 eV (89%), with every sign right. Most of that miss is from two shifts in SiO₂ between forms of opposite charge, which it made about 2.5 times too large.", "known_error": "In our tests in r²SCAN, a cell about twice as large moved 35 shifts at 16 charged defects by a mean 0.02 eV (1.5% of their mean size) and at most 0.08, and 12 shifts at 6 neutral ones by a mean 0.04 eV (6%) and at most 0.15, at a deep defect in silicon. A cutoff of 600 eV with harder PAW files for the light elements moved 20 shifts by a mean 0.01 eV (0.7%). Like atoms' core levels in the perfect cells differ by up to 0.04 eV, and mostly by under 0.01, so a shift of under 0.1 eV means little. Searching 47 defects again, with three times the random moves, found a state that was over 0.1 eV lower at 5 of their 154 stable charges (3%), all in oxides.", "notes": ["With one k-point, atoms that should be alike beside a deep defect in silicon can differ in their places and shifts, and the most shifted of them is the one given. This host's narrow gap probably gives it the same error.", "This PAW file for As freezes the shallow 3d shell that holds the hole, which can put its shifts off, above all beside O or F. "], "lines": [{"line": "N 1s", "atom": "N1", "which": "the defect's own N", "neighbours_in_r²SCAN": "1 Ga at 1.87 Å and 2 As at 1.90 Å", "Bader_charge_in_r²SCAN_e": -1.34, "against": "the line of N_As(0) in the same crystal", "shift_eV": {"r²SCAN": -0.15, "HSE06": -0.2, "PBEsol": -0.17}, "agreement_between_methods": "The three methods agree on the sign. They span 0.05 eV, or 29% of their mean size.", "parts_in_r²SCAN_eV": {"initial_state": -0.49, "screening": 0.34}, "alignment_and_images_included_in_r²SCAN_eV": 0.22, "reference_sites_in_r²SCAN": [{"neighbours": "4 Ga at 2.07 Å", "Bader_charge_e": -1.34}]}, {"line": "Ga 2p", "atom": "Ga2", "which": "the Ga whose bonds the defect changes most, or one of several such, which is on or near a site of its own, 1.9 Å from the nearest part of the defect", "neighbours_in_r²SCAN": "1 N at 1.87 Å and 2 As at 2.35 to 2.36 Å", "Bader_charge_in_r²SCAN_e": 0.86, "against": "the line of Ga in the perfect crystal", "shift_eV": {"r²SCAN": 0.57, "HSE06": 0.59, "PBEsol": 0.48}, "agreement_between_methods": "The three methods agree on the sign. They span 0.11 eV, or 20% of their mean size.", "parts_in_r²SCAN_eV": {"initial_state": 0.48, "screening": 0.09}, "alignment_and_images_included_in_r²SCAN_eV": 0.18, "reference_sites_in_r²SCAN": [{"neighbours": "4 As at 2.45 Å", "Bader_charge_e": 0.67}]}, {"line": "As 3d", "atom": "As3", "which": "the As whose bonds the defect changes most, or one of several such, which is on or near a site of its own, 1.9 Å from the nearest part of the defect", "neighbours_in_r²SCAN": "1 N at 1.90 Å and 3 Ga at 2.45 to 2.64 Å", "Bader_charge_in_r²SCAN_e": 0.02, "against": "the line of As in the perfect crystal", "shift_eV": {"r²SCAN": 1.01, "HSE06": 1.03, "PBEsol": 0.91}, "agreement_between_methods": "The three methods agree on the sign. They span 0.12 eV, or 12% of their mean size.", "parts_in_r²SCAN_eV": {"initial_state": 1.02, "screening": -0.01}, "alignment_and_images_included_in_r²SCAN_eV": 0.18, "reference_sites_in_r²SCAN": [{"neighbours": "4 Ga at 2.45 Å", "Bader_charge_e": -0.67}]}], "structure_in_r²SCAN": {"shape": "One N lies between the sites, with 1 Ga at 1.87 Å and 2 As at 1.90 Å.", "largest_force_eV_per_Å": 0.03, "triplet_above_the_closed_shell_at_this_structure_and_k_point_eV": 1.31, "references": {"N_As(0)": "One N lies on a 4-fold site of As, with 4 Ga at 2.07 Å."}, "primitive_cell_Å": ["2.8340 -2.8341 0.0000", "-2.8340 0.0000 -2.8340", "2.8340 2.8341 0.0000"], "supercell_matrix": [[3, 6, 3], [3, 0, 3], [3, 0, -3]], "nearest_image_Å": 17}, "run_times": ["r²SCAN relaxation in VASP, with core levels and a triplet's single point, 2 runs (216 to 217 atoms): 2,160 to 7,019 s each on 16 vCPUs (AMD EPYC).", "r²SCAN relaxation of the perfect cell in VASP, with core levels (216 atoms): 655 s on 16 vCPUs (AMD EPYC).", "r²SCAN single point in VASP, and its Bader charges in critic2, 3 runs (216 to 217 atoms): 976 to 1,237 s each on 16 vCPUs (AMD EPYC, Intel Xeon).", "r²SCAN single points without a core hole and with each, in VASP, from a semilocal warm-up, 5 runs (216 to 217 atoms): 730 to 2,209 s each on 16 vCPUs (AMD EPYC).", "HSE06 single point without a core hole, in VASP, from a semilocal warm-up, 5 runs (216 to 217 atoms): 1,531 to 3,233 s each on 16 vCPUs (AMD EPYC).", "HSE06 single point with a core hole, in VASP, from a semilocal warm-up, 6 runs (216 to 217 atoms): 1,613 to 3,195 s each on 16 vCPUs (AMD EPYC, Intel Xeon).", "PBEsol single points without a core hole and with each, in VASP, from a semilocal warm-up, 5 runs (216 to 217 atoms): 564 to 1,260 s each on 16 vCPUs (AMD EPYC).", "PBEsol single point without a core hole, in VASP, from a semilocal warm-up (216 atoms): 140 s on 16 vCPUs (Intel Xeon)."]}